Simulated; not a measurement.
{"formula": "K3Np2O7", "space_group": "P-1", "property": "magnetic ground state among collinear orders", "method": {"name": "r²SCAN+U (U = 1 eV on Np)", "program": "dft", "known_error": "Our tests don't give its error for the magnetic order of a compound of Np or Pu, and it can choose the wrong order, or give one to a crystal that really has none."}, "notes": ["The moments are spins alone, and a site's is that within a sphere whose radius is about 0.4 of its atom's shortest bond.", "A label such as Np2 counts that element's sites, in the structure's order.", "The values with spin–orbit coupling rest on a further run, with no atom moved and the spins started along c. All the others leave it out. A small change in an actinide's spin doesn't show that the coupling matters little.", "The moments on neptunium are the spins alone, without the orbital moment, which opposes the spin and is usually as large or larger. The real moments on neptunium, and their order, may be quite different, or they may vanish.", "With spin–orbit coupling a gap in r²SCAN+U is usually too narrow, so it needn't be nearer the real one than the gap without.", "With a U, an order of the f orbitals can distort a crystal far more than it really does."], "caution": "Some of these results are doubtful; see the notes after them.", "values": {"magnetic_order": "antiferromagnetic", "kind_of_order_is_decided_in_this_method": true, "net_moment_μB_per_formula_unit": 0.0, "site_moments_μB": {"Np2": [1.06, -1.06], "Np1": [1.66, -1.66], "O4": [0.04, -0.04], "O7": [0.08, -0.08], "O1": [0.11, -0.11], "O6": [0.05, -0.05], "O3": [0.05, -0.05], "O5": [0.05, -0.05], "O2": [0.06, -0.06]}, "with_spin_orbit": {"sizes_of_spin_moments_μB": {"Np": {"from": 0.99, "to": 1.55}}}, "without_it_on_the_same_k_points": {"sizes_of_spin_moments_μB": {"Np": {"from": 1.06, "to": 1.66}}}, "list_of_orders_from_another_structure_or_filling": [{"order": "spins opposed in all of the Np–Np pairs at 4.23 Å, all at 4.30 Å and half at 7.28 Å", "energy_meV_per_magnetic_atom": -26}, {"order": "spins opposed in all of the Np–Np pairs at 4.23 Å, none at 4.30 Å and none at 7.28 Å", "energy_meV_per_magnetic_atom": -11.9}, {"order": "the ground state's order (spins opposed in all of the Np–Np pairs at 4.23 Å, none at 4.30 Å and all at 7.28 Å)", "energy_meV_per_magnetic_atom": -11.8}, {"order": "spins opposed in none of the Np–Np pairs at 4.23 Å, all at 4.30 Å and half at 7.28 Å", "energy_meV_per_magnetic_atom": -6.9}, {"order": "parallel spins", "energy_meV_per_magnetic_atom": 0}]}, "structure": {"cell": {"a": 6.091, "b": 6.093, "c": 11.276, "alpha": 89.87, "beta": 74.49, "gamma": 89.97}, "sites": [["K", "2i", 0.0592, 0.2487, 0.3793], ["K", "2i", 0.2506, 0.2504, 0], ["K", "2i", 0.438, 0.2491, 0.6204], ["Np", "2i", 0.1526, 0.7503, 0.1946], ["Np", "2i", 0.3484, 0.7496, 0.8035], ["O", "2i", 0.0574, 0.7543, 0.371], ["O", "2i", 0.1042, 0.9897, 0.8106], ["O", "2i", 0.1065, 0.5102, 0.8096], ["O", "2i", 0.2518, 0.7471, 0.0085], ["O", "2i", 0.4117, 0.4907, 0.194], ["O", "2i", 0.414, 0.0115, 0.1927], ["O", "2i", 0.4339, 0.7511, 0.6232]], "relaxed_in": "r²SCAN+U (U = 1 eV on Np)", "starting_structure": "a calculated one from the Alexandria database"}, "ground_state": {"method": "r²SCAN+U", "program": "dft", "energy_above_hull_meV_per_atom": 32}, "notes_on_the_results": {"notes": ["By their coarse meshes of k-points, the list's energies can be several meV off.", "The runs in the list of orders had another structure, spin state or filling of the orbitals than the ground state, so their energies don't measure the coupling of its spins.", "The crystal's structure is within 0.1 Å of space group Cmcm.", "The crystal's relaxation began in space group I4/mmm with 12 atoms in the primitive cell, and didn't keep that symmetry.", "Spins are opposed in all of the Np1–Np2 pairs at 4.25 Å and in none at 4.31 Å. The spins form alternating (001) layers, 4.2 to 6.6 Å apart. The pairs that O bridges at over 140° are Np–O–Np at 4.25 Å (178°), all opposed; and Np–O–Np at 4.31 Å (176 to 179°), all parallel.", "This is the lowest state found from 13 collinear starts. The list's distances and energies, per Np, are from rougher runs with fewer k-points, on the structure to which parallel spins first relaxed. With the two compared states relaxed and with the full k-points, this state lies 9.9 meV per Np below parallel spins. The order that is lowest in the list ends 2.1 meV per Np above this one. The list leaves out further states, from −3.4 up. In the list, the states at −11.9, −11.8 and 0 are metals.", "Parallel spins gain 139 meV per Np by a distortion that changes the crystal's symmetry, to which an opposed order led, and the comparison allows for that. Much of that gain may come from another filling of the f orbitals, and not from the atoms' moves.", "The electrons with a U may settle in several states, and this is the lowest that a search found in this cell. The orbitals with a U have less symmetry than the starting structure, and the atoms were free to follow. A run that starts from free atoms' orbitals, with high parallel spins, ends instead in a metal. That lies 13 meV per atom above the lowest state that a search of the orbitals finds, with both on a starting guess that a learned potential had relaxed and DFT hadn't."]}}